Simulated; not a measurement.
{"material": "Ga on AlN(0001)", "family": "contacts to nitride semiconductors", "design": {"semiconductor": "AlN", "face": "(0001)", "contact": "Ga"}, "name": "Ga on AlN(0001)", "semiconductor": "AlN", "semiconductor_face": "(0001)", "contact": "Ga", "contact_structure": "α-gallium", "contact_space_group": "Cmce", "spin": "none, so any magnetic order is left out", "terminating_element": null, "segregated_element": null, "method": "Periodic cells of alternating semiconductor and contact, each with two interfaces and its own orientation of the contact, which takes the strain. The learned potential PET-MAD chose each cell's endings and arrangement. Our DFT code then relaxed all but the semiconductor's middle in r²SCAN (PAW, 480 eV). A barrier joins r²SCAN's Fermi level to the bulk's HSE06 band edges through the electrostatic potential in that middle, with spin–orbit coupling in the valence edge. It is the named face's, and the interface energy is the mean of that face's and the opposite one's. The interface energy is against the bulk semiconductor and the strained contact, whose strain energy is the learned potential's, at the chemical potentials given, which are in the middle of any range that is left free, and against the pure element for any added atoms. That with no reservoir has each cell at the potentials that favour it least, of those that the two crystals allow. A relaxation has settled once its forces are under 0.12 eV/Å and the next step promises under 0.03 eV, or once they are under 0.35 eV/Å and two steps have gained under 0.03 eV.", "check_against_measurements": {"summary": "This method failed its comparison with measurements on such contacts. Against published electron barriers of 13 contacts on GaN and AlN, it was 1.16 eV off (root mean square), though studies of n-type and p-type layers differ by more than that among themselves. Within one study, the difference between two contacts was 1.00 eV off, which is worse than the 0.42 eV of predicting none. AlGaN₂, BN, most compounds and interface energies are unchecked. That comparison came before the search was made to favour stoichiometric faces, and a rerun of most of its cases was still worse than predicting none. The calculated gaps of GaN and AlN are 3.15 and 5.61 eV, against a measured 3.43 (Liu et al., MRS Proceedings) and 6.02 (Physical Review B 82, 075208, 2010). So these values are this method's, and aren't known to be a real contact's.", "properties": {}}, "notes": ["on this polar face the barrier is rough, as the potential's slope in the semiconductor's middle is followed in a straight line to the face", "every interface is clean and at 0 K; the search lets the outer 3 to 4 Å of each crystal mix, which for a reactive metal can take up most or all of the contact, as that may be only 11 Å thick", "the search is short and can miss the lowest arrangement, and the barriers have no image lowering or band bending", "the k-mesh is shifted to leave out the zone's centre, so states at a band's very edge aren't sampled; a negative barrier means that the Fermi level lies in the band, and its size is rough", "VASP supplied the band edges' small steps from the k-mesh to the true extrema, and the spin–orbit shift", "in choosing the cells, any more or less N than a stoichiometric face has was priced at whichever end of the semiconductor's range of chemical potentials favours it least", "the search could add or remove outer atoms, so the element that meets the contact needn't be the one that usually ends this face"], "caution": "Some of these results are doubtful; see the notes after them.", "electron_barrier_eV": 2.38, "hole_barrier_eV": 3.23, "hse06_band_gap_eV": 5.61, "interface_energy_J_per_m2": 1.63, "interface_energy_with_no_reservoir_J_per_m2": 1.63, "values_are": "means over the cells", "cells_without_a_result": 0, "barrier_standard_error_eV": 0.16, "barrier_standard_error_is": "from the 0.27 eV by which such a contact's cells usually scatter", "chemical_potentials_against_the_elements_eV": {"Al": -1.63, "N": -1.63, "Ga": 0.0}, "cells": [{"contact_face": "(130)", "contact_strains_percent": [4.8, 3.0], "area_angstrom2": 75.2, "formula": "Al81Ga53N81", "electron_barrier_eV": 2.53, "hole_barrier_eV": 3.08, "interface_energy_J_per_m2": 1.6, "rough_electron_barrier_at_the_opposite_face_eV": 2.86, "k_mesh": [4, 4, 1], "largest_force_eV_per_angstrom": 0.069, "relaxation_settled": true, "thickest_mixed_layer_angstrom": 0.0, "contact_atoms": 53, "contact_atoms_over_3.6_angstrom_from_the_semiconductors": 35, "structure_from_the_learned_potential": {"lattice_angstrom": [[9.318, 0.0, 0.0], [-4.659, 8.069, 0.0], [-1.928, -3.319, 36.374]], "species": ["Ga", "Ga", "Ga", "Ga", "Ga", "Ga", "Ga", "Ga", "Ga", "Ga", "Ga", "Ga", "Ga", "Ga", "N", "N", "N", "N", "N", "N", "N", "N", "N", "Al", "Al", "Al", "Al", "Al", "Al", "Al", "Al", "Al", "N", "N", "N", "N", "N", "N", "N", "N", "N", "Al", "Al", "Al", "Al", "Al", "Al", "Al", "Al", "Al", "N", "N", "N", "N", "N", "N", "N", "N", "N", "Al", "Al", "Al", "Al", "Al", "Al", "Al", "Al", "Al", "N", "N", "N", "N", "N", "N", "N", "N", "N", "Al", "Al", "Al", "Al", "Al", "Al", "Al", "Al", "Al", "N", "N", "N", "N", "N", "N", "N", "N", "N", "Al", "Al", "Al", "Al", "Al", "Al", "Al", "Al", "Al", "N", "N", "N", "N", "N", "N", "N", "N", "N", "Al", "Al", "Al", "Al", "Al", "Al", "Al", "Al", "Al", "N", "N", "N", "N", "N", "N", "N", "N", "N", "Al", "Al", "Al", "Al", "Al", "Al", "Al", "Al", "Al", "N", "N", "N", "N", "N", "N", "N", "N", "N", "Al", "Al", "Al", "Al", "Al", "Al", "Al", "Al", "Al", "N", "N", "N", "N", "N", "N", "N", "N", "N", "Al", "Al", "Al", "Al", "Al", "Al", "Al", "Al", "Al", "Ga", "Ga", "Ga", "Ga", "Ga", "Ga", "Ga", "Ga", "Ga", "Ga", "Ga", "Ga", "Ga", "Ga", "Ga", "Ga", "Ga", "Ga", "Ga", "Ga", "Ga", "Ga", "Ga", "Ga", "Ga", "Ga", "Ga", "Ga", "Ga", "Ga", "Ga", "Ga", "Ga", "Ga", "Ga", "Ga", "Ga", "Ga", "Ga"], "cartesian_positions_angstrom": [[-2.296, 6.617, -16.04], [-1.532, 2.745, -14.817], [3.134, 1.956, -13.816], [-3.418, 7.19, -13.871], [4.55, 4.748, -13.782], [2.631, 5.324, -12.269], [-2.748, 5.185, -12.226], [-0.084, 5.15, -12.173], [5.04, 2.561, -12.215], [3.268, -0.177, -12.312], [9.079, 0.304, -12.229], [7.795, 2.696, -12.216], [1.233, 2.767, -12.208], [6.425, 0.227, -12.183], [3.13, -0.013, -10.345], [3.064, 5.377, -10.316], [-3.095, 5.371, -10.288], [4.676, 2.693, -10.274], [1.545, 2.684, -10.24], [4.655, 8.076, -10.265], [-0.011, 5.37, -10.201], [-1.552, 2.685, -10.214], [6.215, 0.01, -10.223], [-3.103, 7.174, -9.718], [4.644, 4.494, -9.719], [3.112, 1.789, -9.715], [1.543, 4.472, -9.628], [-1.56, 4.477, -9.61], [3.109, 7.163, -9.671], [0.009, 7.168, -9.664], [0.002, 1.785, -9.623], [6.213, 1.796, -9.614], [-3.1, 7.174, -7.816], [4.65, 4.489, -7.815], [3.109, 1.786, -7.813], [1.557, 4.48, -7.755], [-1.559, 4.481, -7.743], [3.11, 7.165, -7.782], [-0.002, 7.174, -7.778], [-0.0, 1.788, -7.75], [6.212, 1.795, -7.747], [6.2, 5.385, -7.178], [4.651, 2.696, -7.18], [3.105, 0.0, -7.179], [-4.654, 8.059, -7.173], [3.109, 5.378, -7.165], [1.561, 2.682, -7.168], [-0.0, 5.382, -7.159], [1.555, 8.064, -7.165], [-1.552, 2.688, -7.144], [0.002, -0.006, -5.281], [-1.552, 2.688, -5.263], [-3.112, 5.381, -5.284], [3.104, -0.0, -5.285], [1.557, 2.686, -5.278], [0.0, 5.38, -5.272], [6.213, -0.003, -5.276], [4.654, 2.692, -5.286], [3.108, 5.378, -5.277], [3.107, 7.171, -4.675], [6.208, 1.792, -4.677], [4.658, 4.482, -4.674], [-3.106, 7.171, -4.675], [0.002, 1.789, -4.675], [-1.556, 4.484, -4.676], [-0.001, 7.173, -4.675], [3.107, 1.792, -4.675], [1.553, 4.481, -4.676], [3.106, 7.173, -2.781], [6.212, 1.793, -2.781], [4.659, 4.483, -2.781], [-3.106, 7.173, -2.781], [0.0, 1.793, -2.781], [-1.553, 4.483, -2.781], [0.0, 7.173, -2.781], [3.106, 1.793, -2.781], [1.553, 4.483, -2.781], [0.0, 0.0, -2.193], [-1.553, 2.69, -2.193], [-3.106, 5.38, -2.193], [3.106, 0.0, -2.193], [1.553, 2.69, -2.193], [0.0, 5.38, -2.193], [6.212, 0.0, -2.193], [4.659, 2.69, -2.193], [3.106, 5.38, -2.193], [0.0, 0.0, -0.294], [-1.553, 2.69, -0.294], [-3.106, 5.38, -0.294], [3.106, 0.0, -0.294], [1.553, 2.69, -0.294], [0.0, 5.38, -0.294], [6.212, 0.0, -0.294], [4.659, 2.69, -0.294], [3.106, 5.38, -0.294], [3.106, 7.173, 0.294], [6.212, 1.793, 0.294], [4.659, 4.483, 0.294], [-3.106, 7.173, 0.294], [0.0, 1.793, 0.294], [-1.553, 4.483, 0.294], [0.0, 7.173, 0.294], [3.106, 1.793, 0.294], [1.553, 4.483, 0.294], [3.106, 7.173, 2.193], [6.212, 1.793, 2.193], [4.659, 4.483, 2.193], [-3.106, 7.173, 2.193], [0.0, 1.793, 2.193], [-1.553, 4.483, 2.193], [0.0, 7.173, 2.193], [3.106, 1.793, 2.193], [1.553, 4.483, 2.193], [0.0, 0.0, 2.781], [-1.553, 2.69, 2.781], [-3.106, 5.38, 2.781], [3.106, 0.0, 2.781], [1.553, 2.69, 2.781], [0.0, 5.38, 2.781], [6.212, 0.0, 2.781], [4.659, 2.69, 2.781], [3.106, 5.38, 2.781], [0.001, 0.002, 4.693], [-1.554, 2.69, 4.69], [-3.106, 5.379, 4.692], [3.105, 0.0, 4.689], [1.552, 2.692, 4.693], [-0.0, 5.379, 4.694], [6.213, 0.001, 4.692], [4.66, 2.69, 4.694], [3.106, 5.381, 4.69], [3.107, 7.173, 5.262], [6.214, 1.794, 5.264], [4.657, 4.485, 5.262], [-3.106, 7.173, 5.26], [-0.002, 1.796, 5.262], [-1.554, 4.48, 5.261], [-0.001, 7.175, 5.257], [3.105, 1.793, 5.258], [1.556, 4.486, 5.263], [-3.105, 7.173, 7.179], [-0.001, 7.176, 7.171], [-1.556, 4.477, 7.181], [3.105, 1.792, 7.173], [6.216, 1.795, 7.186], [4.657, 4.487, 7.182], [3.111, 7.175, 7.18], [1.559, 4.492, 7.184], [-0.003, 1.8, 7.183], [1.554, 8.066, 7.733], [-0.004, 5.384, 7.726], [-3.106, 5.38, 7.734], [4.656, 2.691, 7.729], [3.106, 0.001, 7.735], [0.004, 0.005, 7.735], [7.765, 2.69, 7.754], [1.555, 2.695, 7.731], [3.111, 5.388, 7.752], [1.553, 8.057, 9.652], [-0.016, 5.384, 9.641], [-3.106, 5.377, 9.664], [4.649, 2.689, 9.647], [-1.558, 8.067, 9.669], [0.013, 0.013, 9.659], [7.762, 2.688, 9.713], [1.556, 2.7, 9.648], [3.118, 5.397, 9.698], [0.004, 7.166, 10.234], [6.192, 1.779, 10.229], [-1.554, 4.496, 10.238], [-3.114, 7.167, 10.227], [3.113, 7.2, 10.254], [4.666, 4.475, 10.234], [1.545, 4.498, 10.215], [0.018, 1.797, 10.246], [3.097, 1.8, 10.224], [3.358, 7.837, 12.786], [4.902, 4.118, 12.849], [-0.247, 7.273, 12.838], [5.707, 1.53, 12.753], [1.166, 4.481, 12.721], [2.994, 1.521, 12.834], [-3.041, 7.132, 12.88], [-1.537, 4.781, 12.929], [0.377, 1.866, 12.881], [2.962, 4.559, 14.579], [6.512, 3.123, 14.74], [6.122, -0.044, 14.797], [4.434, 6.796, 14.898], [0.218, 5.668, 14.895], [2.132, 2.045, 15.167], [-0.617, 1.852, 15.203], [-2.384, 5.917, 15.243], [4.779, 1.961, 16.335], [2.932, 5.902, 16.968], [-1.645, 8.014, 16.595], [1.086, 3.955, 16.638], [8.682, 0.253, 17.169], [6.243, 4.225, 17.168], [1.075, 7.737, 17.444], [3.418, 3.412, 18.044], [-3.072, 7.712, 18.678], [-0.754, 3.912, 18.425], [4.748, 5.601, 18.923], [6.641, 1.905, 18.509], [0.31, 6.104, 19.328], [2.547, 1.841, 19.898], [-2.287, 5.249, 20.421], [-0.119, 1.599, 19.482], [2.574, 5.399, 20.605], [7.033, 1.59, 21.11], [1.012, 3.451, 21.295], [-1.359, 7.626, 20.877], [7.988, 3.639, 22.346], [8.721, -0.579, 20.953]]}, "structure_relaxed_in_r2scan": {"lattice_angstrom": [[9.318, 0.0, 0.0], [-4.659, 8.069, 0.0], [-1.955, -3.624, 36.337]], "species": ["Ga", "Ga", "Ga", "Ga", "Ga", "Ga", "Ga", "Ga", "Ga", "Ga", "Ga", "Ga", "Ga", "Ga", "N", "N", "N", "N", "N", "N", "N", "N", "N", "Al", "Al", "Al", "Al", "Al", "Al", "Al", "Al", "Al", "N", "N", "N", "N", "N", "N", "N", "N", "N", "Al", "Al", "Al", "Al", "Al", "Al", "Al", "Al", "Al", "N", "N", "N", "N", "N", "N", "N", "N", "N", "Al", "Al", "Al", "Al", "Al", "Al", "Al", "Al", "Al", "N", "N", "N", "N", "N", "N", "N", "N", "N", "Al", "Al", "Al", "Al", "Al", "Al", "Al", "Al", "Al", "N", "N", "N", "N", "N", "N", "N", "N", "N", "Al", "Al", "Al", "Al", "Al", "Al", "Al", "Al", "Al", "N", "N", "N", "N", "N", "N", "N", "N", "N", "Al", "Al", "Al", "Al", "Al", "Al", "Al", "Al", "Al", "N", "N", "N", "N", "N", "N", "N", "N", "N", "Al", "Al", "Al", "Al", "Al", "Al", "Al", "Al", "Al", "N", "N", "N", "N", "N", "N", "N", "N", "N", "Al", "Al", "Al", "Al", "Al", "Al", "Al", "Al", "Al", "N", "N", "N", "N", "N", "N", "N", "N", "N", "Al", "Al", "Al", "Al", "Al", "Al", "Al", "Al", "Al", "Ga", "Ga", "Ga", "Ga", "Ga", "Ga", "Ga", "Ga", "Ga", "Ga", "Ga", "Ga", "Ga", "Ga", "Ga", "Ga", "Ga", "Ga", "Ga", "Ga", "Ga", "Ga", "Ga", "Ga", "Ga", "Ga", "Ga", "Ga", "Ga", "Ga", "Ga", "Ga", "Ga", "Ga", "Ga", "Ga", "Ga", "Ga", "Ga"], "cartesian_positions_angstrom": [[-2.388, 6.678, -16.023], [-1.542, 2.738, -14.935], [3.046, 2.005, -13.712], [-3.455, 7.147, -13.786], [4.505, 4.642, -13.653], [2.654, 5.413, -12.248], [-2.747, 5.166, -12.217], [-0.083, 5.067, -12.153], [5.066, 2.543, -12.202], [3.281, -0.203, -12.322], [9.066, 0.306, -12.204], [7.813, 2.696, -12.206], [1.196, 2.764, -12.166], [6.453, 0.29, -12.172], [3.132, -0.018, -10.327], [3.058, 5.388, -10.281], [-3.096, 5.368, -10.258], [4.676, 2.691, -10.246], [1.539, 2.682, -10.192], [4.657, 8.08, -10.226], [-0.009, 5.366, -10.167], [-1.548, 2.689, -10.161], [6.22, 0.017, -10.2], [-3.098, 7.173, -9.723], [4.64, 4.494, -9.726], [3.112, 1.784, -9.724], [1.544, 4.472, -9.624], [-1.56, 4.478, -9.605], [3.107, 7.172, -9.662], [0.012, 7.169, -9.673], [-0.0, 1.787, -9.607], [6.215, 1.802, -9.609], [-3.099, 7.174, -7.795], [4.65, 4.49, -7.796], [3.11, 1.784, -7.793], [1.556, 4.48, -7.732], [-1.56, 4.482, -7.72], [3.108, 7.168, -7.756], [0.0, 7.175, -7.762], [-0.001, 1.789, -7.719], [6.21, 1.796, -7.724], [6.2, 5.386, -7.182], [4.648, 2.696, -7.186], [3.106, -0.0, -7.184], [-4.652, 8.059, -7.174], [3.109, 5.379, -7.168], [1.564, 2.681, -7.172], [-0.001, 5.384, -7.165], [1.552, 8.065, -7.168], [-1.554, 2.689, -7.146], [0.002, -0.005, -5.27], [-1.553, 2.689, -5.252], [-3.112, 5.382, -5.275], [3.104, -0.0, -5.277], [1.558, 2.687, -5.268], [0.0, 5.382, -5.263], [6.212, -0.002, -5.266], [4.654, 2.694, -5.277], [3.108, 5.379, -5.267], [3.107, 7.172, -4.682], [6.208, 1.793, -4.685], [4.658, 4.484, -4.681], [-3.106, 7.172, -4.682], [0.003, 1.79, -4.684], [-1.556, 4.486, -4.684], [-0.001, 7.174, -4.682], [3.107, 1.792, -4.682], [1.554, 4.481, -4.684], [3.106, 7.173, -2.781], [6.212, 1.793, -2.781], [4.659, 4.483, -2.781], [-3.106, 7.173, -2.781], [0.0, 1.793, -2.781], [-1.553, 4.483, -2.781], [0.0, 7.173, -2.781], [3.106, 1.793, -2.781], [1.553, 4.483, -2.781], [0.0, 0.0, -2.193], [-1.553, 2.69, -2.193], [-3.106, 5.38, -2.193], [3.106, 0.0, -2.193], [1.553, 2.69, -2.193], [0.0, 5.38, -2.193], [6.212, 0.0, -2.193], [4.659, 2.69, -2.193], [3.106, 5.38, -2.193], [0.0, 0.0, -0.294], [-1.553, 2.69, -0.294], [-3.106, 5.38, -0.294], [3.106, 0.0, -0.294], [1.553, 2.69, -0.294], [0.0, 5.38, -0.294], [6.212, 0.0, -0.294], [4.659, 2.69, -0.294], [3.106, 5.38, -0.294], [3.106, 7.173, 0.294], [6.212, 1.793, 0.294], [4.659, 4.483, 0.294], [-3.106, 7.173, 0.294], [0.0, 1.793, 0.294], [-1.553, 4.483, 0.294], [0.0, 7.173, 0.294], [3.106, 1.793, 0.294], [1.553, 4.483, 0.294], [3.106, 7.173, 2.193], [6.212, 1.793, 2.193], [4.659, 4.483, 2.193], [-3.106, 7.173, 2.193], [0.0, 1.793, 2.193], [-1.553, 4.483, 2.193], [0.0, 7.173, 2.193], [3.106, 1.793, 2.193], [1.553, 4.483, 2.193], [0.0, 0.0, 2.781], [-1.553, 2.69, 2.781], [-3.106, 5.38, 2.781], [3.106, 0.0, 2.781], [1.553, 2.69, 2.781], [0.0, 5.38, 2.781], [6.212, 0.0, 2.781], [4.659, 2.69, 2.781], [3.106, 5.38, 2.781], [0.0, 0.006, 4.682], [-1.556, 2.694, 4.681], [-3.105, 5.382, 4.683], [3.106, 0.004, 4.68], [1.552, 2.696, 4.683], [-0.002, 5.384, 4.683], [6.21, 0.006, 4.682], [4.658, 2.694, 4.683], [3.105, 5.386, 4.681], [3.104, 7.18, 5.269], [6.212, 1.798, 5.277], [4.658, 4.488, 5.27], [-3.105, 7.176, 5.268], [-0.004, 1.8, 5.27], [-1.552, 4.484, 5.276], [-0.001, 7.178, 5.274], [3.105, 1.797, 5.268], [1.552, 4.491, 5.27], [-3.105, 7.176, 7.168], [-0.003, 7.181, 7.176], [-1.551, 4.484, 7.181], [3.103, 1.799, 7.166], [6.21, 1.803, 7.182], [4.656, 4.493, 7.169], [3.104, 7.189, 7.167], [1.552, 4.499, 7.171], [-0.007, 1.806, 7.171], [1.55, 8.078, 7.772], [-0.002, 5.39, 7.77], [-3.105, 5.383, 7.759], [4.652, 2.7, 7.76], [3.102, 0.008, 7.763], [0.003, 0.011, 7.75], [7.761, 2.694, 7.788], [1.551, 2.702, 7.746], [3.107, 5.399, 7.756], [1.544, 8.077, 9.676], [-0.004, 5.391, 9.678], [-3.104, 5.374, 9.66], [4.64, 2.705, 9.658], [-1.564, 8.08, 9.67], [0.013, 0.018, 9.642], [7.759, 2.687, 9.716], [1.55, 2.71, 9.637], [3.11, 5.416, 9.657], [-0.009, 7.184, 10.288], [6.182, 1.798, 10.303], [-1.554, 4.491, 10.292], [-3.116, 7.166, 10.26], [3.116, 7.207, 10.274], [4.649, 4.501, 10.258], [1.567, 4.5, 10.25], [0.021, 1.799, 10.268], [3.086, 1.811, 10.257], [3.491, 7.618, 12.769], [4.578, 4.406, 12.82], [-0.341, 7.347, 12.878], [5.617, 1.719, 12.814], [1.607, 4.243, 12.762], [2.979, 1.666, 12.907], [-3.142, 7.151, 12.84], [-1.437, 4.622, 12.876], [0.416, 1.72, 12.867], [3.094, 4.217, 14.913], [6.348, 3.367, 14.682], [6.371, -0.08, 14.594], [4.486, 6.545, 14.9], [0.449, 5.566, 14.721], [1.945, 1.73, 15.328], [-0.735, 2.21, 15.065], [-2.163, 6.04, 15.033], [4.593, 2.432, 16.464], [2.821, 5.902, 17.135], [-1.582, 7.901, 16.707], [0.933, 3.913, 16.63], [8.545, 0.279, 16.799], [6.458, 4.461, 17.094], [1.005, 8.03, 17.082], [2.983, 3.283, 18.328], [-3.019, 7.557, 18.757], [-0.81, 4.046, 18.551], [4.759, 5.356, 18.834], [6.506, 1.967, 18.482], [0.559, 6.254, 18.909], [2.517, 1.61, 20.231], [-2.418, 4.838, 20.712], [-0.27, 1.339, 19.113], [2.623, 5.106, 20.626], [7.113, 1.272, 21.019], [0.587, 3.409, 20.683], [-1.354, 7.204, 20.829], [8.138, 3.168, 22.506], [8.886, -0.812, 20.753]]}}, {"contact_face": "(001)", "contact_strains_percent": [6.2, 4.3], "area_angstrom2": 75.2, "formula": "Al81Ga49N81", "electron_barrier_eV": 2.3, "hole_barrier_eV": 3.3, "interface_energy_J_per_m2": 1.54, "rough_electron_barrier_at_the_opposite_face_eV": 2.58, "k_mesh": [4, 4, 1], "largest_force_eV_per_angstrom": 0.093, "relaxation_settled": true, "thickest_mixed_layer_angstrom": 0.0, "contact_atoms": 49, "contact_atoms_over_3.6_angstrom_from_the_semiconductors": 30, "structure_from_the_learned_potential": {"lattice_angstrom": [[9.318, 0.0, 0.0], [-4.659, 8.069, 0.0], [3.69, -0.746, 35.334]], "species": ["Ga", "Ga", "Ga", "Ga", "Ga", "Ga", "Ga", "Ga", "Ga", "Ga", "Ga", "Ga", "Ga", "Ga", "Ga", "N", "N", "N", "N", "N", "N", "N", "N", "N", "Al", "Al", "Al", "Al", "Al", "Al", "Al", "Al", "Al", "N", "N", "N", "N", "N", "N", "N", "N", "N", "Al", "Al", "Al", "Al", "Al", "Al", "Al", "Al", "Al", "N", "N", "N", "N", "N", "N", "N", "N", "N", "Al", "Al", "Al", "Al", "Al", "Al", "Al", "Al", "Al", "N", "N", "N", "N", "N", "N", "N", "N", "N", "Al", "Al", "Al", "Al", "Al", "Al", "Al", "Al", "Al", "N", "N", "N", "N", "N", "N", "N", "N", "N", "Al", "Al", "Al", "Al", "Al", "Al", "Al", "Al", "Al", "N", "N", "N", "N", "N", "N", "N", "N", "N", "Al", "Al", "Al", "Al", "Al", "Al", "Al", "Al", "Al", "N", "N", "N", "N", "N", "N", "N", "N", "N", "Al", "Al", "Al", "Al", "Al", "Al", "Al", "Al", "Al", "N", "N", "N", "N", "N", "N", "N", "N", "N", "Al", "Al", "Al", "Al", "Al", "Al", "Al", "Al", "Al", "N", "N", "N", "N", "N", "N", "N", "N", "N", "Al", "Al", "Al", "Al", "Al", "Al", "Al", "Al", "Al", "Ga", "Ga", "Ga", "Ga", "Ga", "Ga", "Ga", "Ga", "Ga", "Ga", "Ga", "Ga", "Ga", "Ga", "Ga", "Ga", "Ga", "Ga", "Ga", "Ga", "Ga", "Ga", "Ga", "Ga", "Ga", "Ga", "Ga", "Ga", "Ga", "Ga", "Ga", "Ga", "Ga", "Ga"], "cartesian_positions_angstrom": [[1.685, 1.086, -14.087], [0.35, 3.682, -13.954], [5.741, 3.76, -13.934], [1.697, 6.249, -13.81], [4.426, 6.183, -14.111], [7.711, 0.705, -13.771], [-1.626, 2.901, -12.333], [4.5, 2.449, -12.2], [5.789, 0.139, -12.203], [-4.384, 7.95, -12.224], [3.197, 4.942, -12.218], [-2.916, 5.606, -12.217], [-0.266, 5.581, -12.231], [-1.511, 8.034, -12.171], [1.898, 2.741, -12.187], [3.125, 5.349, -10.296], [-1.566, 2.709, -10.346], [0.013, -0.004, -10.292], [1.536, 8.062, -10.275], [-3.105, 5.394, -10.249], [4.658, 2.673, -10.232], [-0.002, 5.389, -10.275], [1.556, 2.678, -10.262], [3.097, 0.001, -10.19], [3.102, 7.16, -9.725], [4.678, 4.472, -9.656], [-0.016, 1.798, -9.712], [6.222, 1.791, -9.672], [1.546, 4.485, -9.676], [-1.554, 4.485, -9.664], [-3.109, 7.173, -9.616], [-0.002, 7.171, -9.622], [3.105, 1.787, -9.609], [3.106, 7.167, -7.824], [4.664, 4.48, -7.777], [-0.008, 1.795, -7.816], [6.222, 1.792, -7.788], [1.551, 4.484, -7.795], [-1.551, 4.479, -7.784], [0.001, 7.169, -7.755], [-3.112, 7.172, -7.75], [3.104, 1.795, -7.745], [3.107, 5.38, -7.179], [6.221, -0.003, -7.174], [4.647, 8.072, -7.177], [4.666, 2.688, -7.162], [7.767, 2.688, -7.169], [1.542, 2.691, -7.17], [6.213, 5.376, -7.158], [0.001, 5.375, -7.161], [3.104, -0.002, -7.148], [-0.005, 0.001, -5.287], [-1.552, 2.689, -5.282], [-3.105, 5.376, -5.274], [3.106, -0.002, -5.267], [1.547, 2.69, -5.282], [0.0, 5.376, -5.277], [6.216, -0.002, -5.284], [4.662, 2.688, -5.276], [3.105, 5.38, -5.287], [3.106, 7.172, -4.674], [6.214, 1.791, -4.674], [4.658, 4.482, -4.674], [-3.109, 7.172, -4.675], [-0.002, 1.792, -4.673], [-1.552, 4.481, -4.672], [0.002, 7.172, -4.674], [3.105, 1.794, -4.675], [1.553, 4.482, -4.674], [3.106, 7.173, -2.781], [6.212, 1.793, -2.781], [4.659, 4.483, -2.781], [-3.106, 7.173, -2.781], [0.0, 1.793, -2.781], [-1.553, 4.483, -2.781], [0.0, 7.173, -2.781], [3.106, 1.793, -2.781], [1.553, 4.483, -2.781], [0.0, 0.0, -2.193], [-1.553, 2.69, -2.193], [-3.106, 5.38, -2.193], [3.106, 0.0, -2.193], [1.553, 2.69, -2.193], [0.0, 5.38, -2.193], [6.212, 0.0, -2.193], [4.659, 2.69, -2.193], [3.106, 5.38, -2.193], [0.0, 0.0, -0.294], [-1.553, 2.69, -0.294], [-3.106, 5.38, -0.294], [3.106, 0.0, -0.294], [1.553, 2.69, -0.294], [0.0, 5.38, -0.294], [6.212, 0.0, -0.294], [4.659, 2.69, -0.294], [3.106, 5.38, -0.294], [3.106, 7.173, 0.294], [6.212, 1.793, 0.294], [4.659, 4.483, 0.294], [-3.106, 7.173, 0.294], [0.0, 1.793, 0.294], [-1.553, 4.483, 0.294], [0.0, 7.173, 0.294], [3.106, 1.793, 0.294], [1.553, 4.483, 0.294], [3.106, 7.173, 2.193], [6.212, 1.793, 2.193], [4.659, 4.483, 2.193], [-3.106, 7.173, 2.193], [0.0, 1.793, 2.193], [-1.553, 4.483, 2.193], [0.0, 7.173, 2.193], [3.106, 1.793, 2.193], [1.553, 4.483, 2.193], [0.0, 0.0, 2.781], [-1.553, 2.69, 2.781], [-3.106, 5.38, 2.781], [3.106, 0.0, 2.781], [1.553, 2.69, 2.781], [0.0, 5.38, 2.781], [6.212, 0.0, 2.781], [4.659, 2.69, 2.781], [3.106, 5.38, 2.781], [-0.002, -0.002, 4.689], [-1.555, 2.691, 4.695], [-3.108, 5.38, 4.693], [3.107, -0.0, 4.693], [1.555, 2.692, 4.693], [0.0, 5.38, 4.693], [6.212, 0.0, 4.694], [4.659, 2.691, 4.694], [3.107, 5.38, 4.694], [3.106, 7.172, 5.262], [6.21, 1.792, 5.26], [4.658, 4.484, 5.262], [-3.107, 7.174, 5.258], [0.001, 1.791, 5.25], [-1.554, 4.487, 5.257], [0.0, 7.173, 5.26], [3.107, 1.793, 5.259], [1.554, 4.486, 5.26], [0.001, 7.171, 7.184], [1.554, 4.489, 7.185], [-1.554, 4.492, 7.18], [0.002, 1.792, 7.161], [3.107, 7.172, 7.185], [-3.106, 7.176, 7.176], [3.112, 1.792, 7.183], [6.21, 1.791, 7.185], [4.659, 4.484, 7.188], [9.319, 0.005, 7.734], [-0.0, 5.382, 7.734], [-3.11, 5.389, 7.734], [3.107, 5.382, 7.746], [3.105, -0.004, 7.732], [1.551, 2.689, 7.718], [-1.545, 2.692, 7.705], [1.553, 8.065, 7.734], [4.66, 2.692, 7.737], [-0.0, 0.011, 9.657], [-0.004, 5.38, 9.689], [-3.113, 5.397, 9.671], [3.108, 5.379, 9.69], [-1.549, 8.059, 9.667], [1.549, 8.061, 9.68], [1.553, 2.688, 9.634], [-1.542, 2.698, 9.619], [4.664, 2.688, 9.686], [-3.114, 7.186, 10.261], [3.116, 7.183, 10.243], [4.671, 4.48, 10.251], [-0.004, 1.808, 10.232], [1.553, 4.466, 10.222], [-1.573, 4.473, 10.197], [6.237, 1.809, 10.188], [3.098, 1.79, 10.202], [-0.007, 7.175, 10.242], [-0.55, 5.288, 12.842], [-3.24, 7.457, 12.843], [3.465, 7.191, 12.846], [4.184, 4.689, 12.928], [6.556, 1.222, 12.75], [2.72, 1.635, 12.754], [0.029, 1.786, 12.81], [1.72, 4.05, 12.84], [6.655, 3.818, 12.664], [-0.162, 7.796, 13.015], [2.372, 8.104, 15.04], [5.566, 4.119, 15.09], [-2.076, 8.302, 15.064], [0.619, 4.261, 15.186], [3.124, 2.926, 14.958], [0.123, 6.751, 15.376], [7.866, 2.522, 14.867], [4.908, 6.624, 15.009], [3.297, 6.703, 17.196], [4.789, 2.594, 17.118], [-1.519, 6.693, 17.316], [-0.09, 2.673, 17.221], [2.461, 4.313, 17.103], [1.087, 8.318, 17.352], [7.057, 4.268, 17.197], [5.464, 8.35, 17.076], [2.636, 8.254, 19.519], [5.406, 4.193, 19.28], [-2.212, 8.386, 19.138], [0.838, 4.209, 19.241], [3.027, 2.743, 19.105], [0.118, 6.708, 19.369], [7.643, 2.74, 19.423], [4.809, 6.896, 19.378]]}, "structure_relaxed_in_r2scan": {"lattice_angstrom": [[9.318, 0.0, 0.0], [-4.659, 8.069, 0.0], [3.557, -0.478, 35.201]], "species": ["Ga", "Ga", "Ga", "Ga", "Ga", "Ga", "Ga", "Ga", "Ga", "Ga", "Ga", "Ga", "Ga", "Ga", "Ga", "N", "N", "N", "N", "N", "N", "N", "N", "N", "Al", "Al", "Al", "Al", "Al", "Al", "Al", "Al", "Al", "N", "N", "N", "N", "N", "N", "N", "N", "N", "Al", "Al", "Al", "Al", "Al", "Al", "Al", "Al", "Al", "N", "N", "N", "N", "N", "N", "N", "N", "N", "Al", "Al", "Al", "Al", "Al", "Al", "Al", "Al", "Al", "N", "N", "N", "N", "N", "N", "N", "N", "N", "Al", "Al", "Al", "Al", "Al", "Al", "Al", "Al", "Al", "N", "N", "N", "N", "N", "N", "N", "N", "N", "Al", "Al", "Al", "Al", "Al", "Al", "Al", "Al", "Al", "N", "N", "N", "N", "N", "N", "N", "N", "N", "Al", "Al", "Al", "Al", "Al", "Al", "Al", "Al", "Al", "N", "N", "N", "N", "N", "N", "N", "N", "N", "Al", "Al", "Al", "Al", "Al", "Al", "Al", "Al", "Al", "N", "N", "N", "N", "N", "N", "N", "N", "N", "Al", "Al", "Al", "Al", "Al", "Al", "Al", "Al", "Al", "N", "N", "N", "N", "N", "N", "N", "N", "N", "Al", "Al", "Al", "Al", "Al", "Al", "Al", "Al", "Al", "Ga", "Ga", "Ga", "Ga", "Ga", "Ga", "Ga", "Ga", "Ga", "Ga", "Ga", "Ga", "Ga", "Ga", "Ga", "Ga", "Ga", "Ga", "Ga", "Ga", "Ga", "Ga", "Ga", "Ga", "Ga", "Ga", "Ga", "Ga", "Ga", "Ga", "Ga", "Ga", "Ga", "Ga"], "cartesian_positions_angstrom": [[1.28, 1.489, -14.764], [0.351, 3.844, -13.748], [5.615, 3.862, -13.804], [1.788, 6.226, -13.767], [4.489, 6.298, -14.029], [7.769, 0.628, -13.69], [-1.728, 2.836, -12.329], [4.475, 2.398, -12.157], [5.77, 0.141, -12.202], [-4.207, 8.085, -12.214], [3.209, 4.806, -12.237], [-2.898, 5.72, -12.193], [-0.315, 5.739, -12.218], [-1.534, 8.104, -12.082], [1.842, 2.466, -12.208], [3.12, 5.33, -10.296], [-1.574, 2.71, -10.318], [0.021, 0.004, -10.259], [1.538, 8.061, -10.244], [-3.106, 5.408, -10.215], [4.657, 2.668, -10.172], [-0.007, 5.405, -10.25], [1.554, 2.67, -10.224], [3.107, 0.01, -10.081], [3.109, 7.151, -9.761], [4.677, 4.473, -9.665], [-0.021, 1.8, -9.707], [6.221, 1.786, -9.666], [1.539, 4.48, -9.705], [-1.555, 4.493, -9.679], [-3.111, 7.182, -9.595], [0.007, 7.174, -9.602], [3.1, 1.8, -9.577], [3.109, 7.163, -7.816], [4.664, 4.482, -7.759], [-0.012, 1.796, -7.785], [6.223, 1.789, -7.759], [1.548, 4.483, -7.785], [-1.552, 4.48, -7.768], [0.008, 7.168, -7.716], [-3.115, 7.172, -7.713], [3.102, 1.803, -7.699], [3.105, 5.379, -7.194], [6.23, -0.006, -7.178], [4.642, 8.072, -7.182], [4.669, 2.692, -7.164], [7.766, 2.691, -7.172], [1.537, 2.696, -7.172], [6.212, 5.375, -7.164], [0.003, 5.372, -7.168], [3.106, -0.0, -7.153], [-0.008, 0.002, -5.275], [-1.552, 2.691, -5.27], [-3.104, 5.376, -5.264], [3.106, -0.001, -5.255], [1.545, 2.692, -5.269], [0.0, 5.374, -5.267], [6.219, -0.001, -5.272], [4.664, 2.69, -5.264], [3.104, 5.38, -5.282], [3.106, 7.17, -4.682], [6.215, 1.792, -4.682], [4.658, 4.483, -4.684], [-3.109, 7.173, -4.686], [-0.003, 1.793, -4.681], [-1.552, 4.482, -4.679], [0.003, 7.172, -4.686], [3.105, 1.795, -4.686], [1.553, 4.483, -4.682], [3.106, 7.173, -2.781], [6.212, 1.793, -2.781], [4.659, 4.483, -2.781], [-3.106, 7.173, -2.781], [0.0, 1.793, -2.781], [-1.553, 4.483, -2.781], [0.0, 7.173, -2.781], [3.106, 1.793, -2.781], [1.553, 4.483, -2.781], [0.0, 0.0, -2.193], [-1.553, 2.69, -2.193], [-3.106, 5.38, -2.193], [3.106, 0.0, -2.193], [1.553, 2.69, -2.193], [0.0, 5.38, -2.193], [6.212, 0.0, -2.193], [4.659, 2.69, -2.193], [3.106, 5.38, -2.193], [0.0, 0.0, -0.294], [-1.553, 2.69, -0.294], [-3.106, 5.38, -0.294], [3.106, 0.0, -0.294], [1.553, 2.69, -0.294], [0.0, 5.38, -0.294], [6.212, 0.0, -0.294], [4.659, 2.69, -0.294], [3.106, 5.38, -0.294], [3.106, 7.173, 0.294], [6.212, 1.793, 0.294], [4.659, 4.483, 0.294], [-3.106, 7.173, 0.294], [0.0, 1.793, 0.294], [-1.553, 4.483, 0.294], [0.0, 7.173, 0.294], [3.106, 1.793, 0.294], [1.553, 4.483, 0.294], [3.106, 7.173, 2.193], [6.212, 1.793, 2.193], [4.659, 4.483, 2.193], [-3.106, 7.173, 2.193], [0.0, 1.793, 2.193], [-1.553, 4.483, 2.193], [0.0, 7.173, 2.193], [3.106, 1.793, 2.193], [1.553, 4.483, 2.193], [0.0, 0.0, 2.781], [-1.553, 2.69, 2.781], [-3.106, 5.38, 2.781], [3.106, 0.0, 2.781], [1.553, 2.69, 2.781], [0.0, 5.38, 2.781], [6.212, 0.0, 2.781], [4.659, 2.69, 2.781], [3.106, 5.38, 2.781], [-0.001, -0.006, 4.678], [-1.556, 2.689, 4.683], [-3.109, 5.378, 4.681], [3.104, -0.005, 4.682], [1.555, 2.688, 4.681], [-0.002, 5.376, 4.679], [6.209, -0.006, 4.68], [4.659, 2.685, 4.681], [3.105, 5.374, 4.684], [3.104, 7.168, 5.27], [6.209, 1.785, 5.269], [4.66, 4.477, 5.274], [-3.108, 7.169, 5.275], [0.0, 1.788, 5.26], [-1.556, 4.486, 5.271], [-0.003, 7.166, 5.274], [3.108, 1.787, 5.272], [1.549, 4.482, 5.273], [-0.006, 7.159, 7.176], [1.544, 4.481, 7.175], [-1.56, 4.489, 7.173], [0.0, 1.787, 7.151], [3.102, 7.164, 7.168], [-3.111, 7.168, 7.178], [3.111, 1.782, 7.174], [6.209, 1.775, 7.17], [4.662, 4.469, 7.178], [9.31, -0.001, 7.758], [-0.009, 5.374, 7.784], [-3.114, 5.379, 7.779], [3.106, 5.371, 7.759], [3.105, -0.012, 7.773], [1.55, 2.68, 7.744], [-1.552, 2.687, 7.726], [1.546, 8.048, 7.767], [4.664, 2.675, 7.769], [-0.016, 0.01, 9.652], [-0.021, 5.366, 9.711], [-3.126, 5.388, 9.696], [3.112, 5.364, 9.649], [-1.556, 8.052, 9.679], [1.535, 8.032, 9.675], [1.553, 2.675, 9.632], [-1.554, 2.696, 9.604], [4.677, 2.659, 9.686], [-3.128, 7.19, 10.287], [3.111, 7.158, 10.282], [4.65, 4.459, 10.288], [-0.022, 1.807, 10.255], [1.558, 4.461, 10.252], [-1.586, 4.455, 10.28], [6.251, 1.773, 10.238], [3.095, 1.782, 10.253], [-0.021, 7.16, 10.335], [-1.278, 6.081, 12.975], [-3.354, 7.609, 12.824], [3.443, 6.747, 12.819], [4.379, 4.236, 12.856], [7.252, 1.226, 12.567], [2.981, 1.792, 12.799], [0.35, 2.106, 12.828], [1.805, 4.446, 12.764], [6.904, 3.812, 12.742], [0.243, 8.17, 12.989], [2.353, 7.948, 14.824], [5.666, 4.204, 15.098], [-2.008, 8.378, 14.994], [0.434, 4.131, 14.805], [3.146, 3.061, 15.032], [0.124, 6.64, 15.18], [7.693, 2.456, 14.913], [4.952, 6.661, 15.042], [3.289, 6.652, 17.074], [4.754, 2.561, 17.018], [-1.252, 6.971, 17.265], [-0.296, 2.736, 17.135], [1.957, 4.492, 16.844], [1.284, 8.419, 17.183], [7.056, 4.59, 17.24], [5.493, 8.542, 16.926], [2.53, 8.109, 19.526], [5.387, 4.29, 19.191], [-2.331, 8.519, 19.06], [0.959, 4.039, 19.202], [3.168, 2.843, 19.023], [0.338, 6.548, 19.3], [7.433, 2.66, 19.419], [4.76, 6.856, 19.168]]}}, {"contact_face": "(100)", "contact_strains_percent": [6.2, 3.0], "area_angstrom2": 75.2, "formula": "Al81Ga52N81", "electron_barrier_eV": 2.31, "hole_barrier_eV": 3.29, "interface_energy_J_per_m2": 1.76, "rough_electron_barrier_at_the_opposite_face_eV": 2.71, "k_mesh": [4, 4, 1], "largest_force_eV_per_angstrom": 0.114, "relaxation_settled": true, "thickest_mixed_layer_angstrom": 0.0, "contact_atoms": 52, "contact_atoms_over_3.6_angstrom_from_the_semiconductors": 33, "structure_from_the_learned_potential": {"lattice_angstrom": [[9.318, 0.0, 0.0], [-4.659, 8.069, 0.0], [-0.976, 1.858, 36.021]], "species": ["Ga", "Ga", "Ga", "Ga", "Ga", "Ga", "Ga", "Ga", "Ga", "Ga", "Ga", "Ga", "Ga", "Ga", "Ga", "Ga", "Ga", "N", "N", "N", "N", "N", "N", "N", "N", "N", "Al", "Al", "Al", "Al", "Al", "Al", "Al", "Al", "Al", "N", "N", "N", "N", "N", "N", "N", "N", "N", "Al", "Al", "Al", "Al", "Al", "Al", "Al", "Al", "Al", "N", "N", "N", "N", "N", "N", "N", "N", "N", "Al", "Al", "Al", "Al", "Al", "Al", "Al", "Al", "Al", "N", "N", "N", "N", "N", "N", "N", "N", "N", "Al", "Al", "Al", "Al", "Al", "Al", "Al", "Al", "Al", "N", "N", "N", "N", "N", "N", "N", "N", "N", "Al", "Al", "Al", "Al", "Al", "Al", "Al", "Al", "Al", "N", "N", "N", "N", "N", "N", "N", "N", "N", "Al", "Al", "Al", "Al", "Al", "Al", "Al", "Al", "Al", "N", "N", "N", "N", "N", "N", "N", "N", "N", "Al", "Al", "Al", "Al", "Al", "Al", "Al", "Al", "Al", "N", "N", "N", "N", "N", "N", "N", "N", "N", "Al", "Al", "Al", "Al", "Al", "Al", "Al", "Al", "Al", "N", "N", "N", "N", "N", "N", "N", "N", "N", "Al", "Al", "Al", "Al", "Al", "Al", "Al", "Al", "Al", "Ga", "Ga", "Ga", "Ga", "Ga", "Ga", "Ga", "Ga", "Ga", "Ga", "Ga", "Ga", "Ga", "Ga", "Ga", "Ga", "Ga", "Ga", "Ga", "Ga", "Ga", "Ga", "Ga", "Ga", "Ga", "Ga", "Ga", "Ga", "Ga", "Ga", "Ga", "Ga", "Ga", "Ga", "Ga"], "cartesian_positions_angstrom": [[4.173, 2.516, -14.856], [1.629, 2.805, -15.495], [4.198, -0.126, -14.837], [-0.246, 3.476, -13.905], [-1.793, 6.066, -13.811], [7.883, 0.776, -14.146], [4.507, 6.47, -13.908], [1.815, 6.525, -13.994], [0.207, 5.418, -12.21], [3.124, 4.962, -12.218], [1.76, 2.679, -12.205], [0.459, 0.32, -12.299], [5.88, 0.292, -12.242], [4.604, 2.649, -12.184], [5.991, 4.986, -12.202], [7.351, 2.643, -12.23], [3.152, 0.245, -12.224], [0.02, 5.374, -10.277], [0.033, 0.027, -10.363], [3.11, 5.367, -10.275], [6.198, 0.01, -10.29], [-1.546, 8.064, -10.238], [6.19, 5.356, -10.272], [1.562, 2.694, -10.217], [7.741, 2.674, -10.28], [4.643, 2.686, -10.187], [3.12, 7.186, -9.762], [0.005, 7.172, -9.659], [-0.006, 1.8, -9.685], [-1.554, 4.474, -9.686], [1.565, 4.48, -9.634], [-3.107, 7.162, -9.698], [4.647, 4.478, -9.616], [3.097, 1.783, -9.604], [6.202, 1.786, -9.624], [3.113, 7.178, -7.842], [0.004, 7.166, -7.779], [-0.007, 1.793, -7.794], [-1.55, 4.483, -7.798], [1.554, 4.486, -7.762], [-3.11, 7.167, -7.804], [4.656, 4.484, -7.749], [3.102, 1.787, -7.737], [6.212, 1.79, -7.756], [4.656, 8.067, -7.189], [1.563, 8.06, -7.176], [3.106, 5.396, -7.17], [-0.002, 5.378, -7.163], [-1.556, 8.058, -7.166], [1.544, 2.688, -7.161], [-1.552, 2.69, -7.168], [-3.103, 5.381, -7.17], [4.657, 2.687, -7.148], [-0.001, -0.002, -5.292], [-1.552, 2.69, -5.281], [-3.103, 5.38, -5.282], [3.104, -0.006, -5.278], [1.549, 2.689, -5.274], [-0.004, 5.377, -5.277], [6.216, -0.005, -5.284], [4.658, 2.689, -5.266], [3.106, 5.385, -5.281], [3.107, 7.173, -4.673], [6.213, 1.791, -4.676], [4.659, 4.484, -4.676], [-3.108, 7.171, -4.676], [-0.002, 1.791, -4.676], [-1.554, 4.482, -4.672], [0.001, 7.171, -4.676], [3.104, 1.79, -4.675], [1.553, 4.484, -4.676], [3.106, 7.173, -2.781], [6.212, 1.793, -2.781], [4.659, 4.483, -2.781], [-3.106, 7.173, -2.781], [0.0, 1.793, -2.781], [-1.553, 4.483, -2.781], [0.0, 7.173, -2.781], [3.106, 1.793, -2.781], [1.553, 4.483, -2.781], [0.0, 0.0, -2.193], [-1.553, 2.69, -2.193], [-3.106, 5.38, -2.193], [3.106, 0.0, -2.193], [1.553, 2.69, -2.193], [0.0, 5.38, -2.193], [6.212, 0.0, -2.193], [4.659, 2.69, -2.193], [3.106, 5.38, -2.193], [0.0, 0.0, -0.294], [-1.553, 2.69, -0.294], [-3.106, 5.38, -0.294], [3.106, 0.0, -0.294], [1.553, 2.69, -0.294], [0.0, 5.38, -0.294], [6.212, 0.0, -0.294], [4.659, 2.69, -0.294], [3.106, 5.38, -0.294], [3.106, 7.173, 0.294], [6.212, 1.793, 0.294], [4.659, 4.483, 0.294], [-3.106, 7.173, 0.294], [0.0, 1.793, 0.294], [-1.553, 4.483, 0.294], [0.0, 7.173, 0.294], [3.106, 1.793, 0.294], [1.553, 4.483, 0.294], [3.106, 7.173, 2.193], [6.212, 1.793, 2.193], [4.659, 4.483, 2.193], [-3.106, 7.173, 2.193], [0.0, 1.793, 2.193], [-1.553, 4.483, 2.193], [0.0, 7.173, 2.193], [3.106, 1.793, 2.193], [1.553, 4.483, 2.193], [0.0, 0.0, 2.781], [-1.553, 2.69, 2.781], [-3.106, 5.38, 2.781], [3.106, 0.0, 2.781], [1.553, 2.69, 2.781], [0.0, 5.38, 2.781], [6.212, 0.0, 2.781], [4.659, 2.69, 2.781], [3.106, 5.38, 2.781], [0.001, -0.002, 4.692], [-1.553, 2.691, 4.693], [-3.104, 5.38, 4.692], [3.106, -0.001, 4.691], [1.552, 2.693, 4.691], [0.002, 5.379, 4.693], [6.21, -0.002, 4.694], [4.657, 2.691, 4.693], [3.104, 5.38, 4.693], [3.106, 7.173, 5.26], [6.211, 1.792, 5.254], [4.66, 4.487, 5.255], [-3.104, 7.173, 5.261], [0.001, 1.792, 5.255], [-1.55, 4.485, 5.261], [-0.002, 7.171, 5.262], [3.102, 1.792, 5.255], [1.552, 4.485, 5.265], [3.097, 1.791, 7.171], [6.208, 1.792, 7.172], [-0.003, 7.171, 7.187], [0.002, 1.79, 7.172], [3.107, 7.175, 7.184], [-3.102, 7.174, 7.182], [-1.546, 4.484, 7.185], [1.553, 4.488, 7.192], [4.666, 4.492, 7.174], [4.664, 8.069, 7.732], [1.55, 8.069, 7.725], [4.648, 2.694, 7.703], [3.106, 0.004, 7.742], [7.767, 2.685, 7.715], [1.549, 2.69, 7.735], [-0.0, 5.382, 7.754], [3.112, 5.381, 7.735], [-3.097, 5.383, 7.734], [4.668, 8.067, 9.668], [3.109, 0.009, 9.679], [4.63, 2.701, 9.612], [1.548, 8.073, 9.665], [7.762, 2.666, 9.639], [-0.003, 5.387, 9.713], [1.535, 2.694, 9.664], [3.128, 5.382, 9.672], [-3.081, 5.386, 9.673], [3.11, 7.178, 10.219], [-0.008, 1.79, 10.217], [-0.007, 7.194, 10.25], [6.177, 1.818, 10.177], [-3.098, 7.175, 10.247], [3.1, 1.811, 10.252], [1.568, 4.483, 10.242], [4.687, 4.474, 10.204], [-1.558, 4.442, 10.247], [6.079, 3.366, 12.455], [-0.414, 6.694, 13.083], [5.509, 0.836, 12.722], [3.033, 7.483, 12.816], [-3.057, 7.444, 12.878], [0.133, 1.596, 12.931], [2.912, 1.866, 12.806], [1.834, 4.56, 12.816], [-0.832, 4.14, 12.919], [4.562, 5.348, 12.985], [-0.123, 7.436, 15.594], [2.219, 3.116, 14.997], [6.762, 3.785, 15.015], [4.4, 7.897, 15.049], [4.743, 2.002, 14.905], [2.283, 6.061, 14.914], [-2.507, 6.442, 15.183], [-0.243, 2.574, 15.329], [4.407, 4.674, 15.699], [6.163, 5.169, 17.706], [8.172, 1.118, 17.431], [3.085, 1.507, 16.936], [1.096, 5.516, 17.22], [1.232, -0.256, 17.42], [-0.928, 3.961, 17.462], [3.46, 4.313, 18.081], [5.835, 0.204, 17.672], [1.802, 2.365, 19.124], [-0.06, 7.342, 19.856], [4.48, 8.029, 19.778], [5.593, 4.223, 20.233], [2.473, 6.372, 19.424], [4.716, 2.074, 19.02], [-0.765, 2.601, 19.689], [-2.546, 6.634, 19.942]]}, "structure_relaxed_in_r2scan": {"lattice_angstrom": [[9.318, 0.0, 0.0], [-4.659, 8.069, 0.0], [-0.82, 1.533, 35.924]], "species": ["Ga", "Ga", "Ga", "Ga", "Ga", "Ga", "Ga", "Ga", "Ga", "Ga", "Ga", "Ga", "Ga", "Ga", "Ga", "Ga", "Ga", "N", "N", "N", "N", "N", "N", "N", "N", "N", "Al", "Al", "Al", "Al", "Al", "Al", "Al", "Al", "Al", "N", "N", "N", "N", "N", "N", "N", "N", "N", "Al", "Al", "Al", "Al", "Al", "Al", "Al", "Al", "Al", "N", "N", "N", "N", "N", "N", "N", "N", "N", "Al", "Al", "Al", "Al", "Al", "Al", "Al", "Al", "Al", "N", "N", "N", "N", "N", "N", "N", "N", "N", "Al", "Al", "Al", "Al", "Al", "Al", "Al", "Al", "Al", "N", "N", "N", "N", "N", "N", "N", "N", "N", "Al", "Al", "Al", "Al", "Al", "Al", "Al", "Al", "Al", "N", "N", "N", "N", "N", "N", "N", "N", "N", "Al", "Al", "Al", "Al", "Al", "Al", "Al", "Al", "Al", "N", "N", "N", "N", "N", "N", "N", "N", "N", "Al", "Al", "Al", "Al", "Al", "Al", "Al", "Al", "Al", "N", "N", "N", "N", "N", "N", "N", "N", "N", "Al", "Al", "Al", "Al", "Al", "Al", "Al", "Al", "Al", "N", "N", "N", "N", "N", "N", "N", "N", "N", "Al", "Al", "Al", "Al", "Al", "Al", "Al", "Al", "Al", "Ga", "Ga", "Ga", "Ga", "Ga", "Ga", "Ga", "Ga", "Ga", "Ga", "Ga", "Ga", "Ga", "Ga", "Ga", "Ga", "Ga", "Ga", "Ga", "Ga", "Ga", "Ga", "Ga", "Ga", "Ga", "Ga", "Ga", "Ga", "Ga", "Ga", "Ga", "Ga", "Ga", "Ga", "Ga"], "cartesian_positions_angstrom": [[4.109, 3.008, -14.915], [1.516, 3.05, -14.851], [4.438, -0.556, -15.357], [-0.814, 4.01, -13.871], [-2.029, 6.516, -13.726], [7.843, 0.798, -14.102], [4.54, 6.425, -13.937], [1.909, 6.537, -13.991], [0.204, 5.617, -12.206], [3.144, 4.951, -12.225], [1.819, 2.632, -12.234], [0.412, 0.349, -12.296], [5.863, 0.254, -12.197], [4.603, 2.614, -12.137], [6.004, 4.922, -12.238], [7.317, 2.551, -12.198], [3.209, 0.261, -12.139], [0.021, 5.395, -10.257], [0.04, 0.013, -10.328], [3.123, 5.362, -10.249], [6.216, 0.006, -10.226], [-1.545, 8.076, -10.158], [6.2, 5.342, -10.272], [1.565, 2.696, -10.203], [7.747, 2.665, -10.246], [4.647, 2.67, -10.108], [3.133, 7.176, -9.753], [0.011, 7.18, -9.633], [0.005, 1.794, -9.691], [-1.545, 4.473, -9.706], [1.567, 4.483, -9.658], [-3.101, 7.148, -9.704], [4.658, 4.47, -9.622], [3.093, 1.792, -9.583], [6.208, 1.782, -9.603], [3.119, 7.173, -7.808], [0.009, 7.168, -7.74], [0.0, 1.788, -7.775], [-1.544, 4.48, -7.786], [1.556, 4.486, -7.754], [-3.108, 7.158, -7.781], [4.663, 4.483, -7.73], [3.098, 1.789, -7.699], [6.22, 1.786, -7.718], [4.663, 8.062, -7.191], [1.572, 8.057, -7.172], [3.11, 5.39, -7.178], [0.002, 5.375, -7.17], [-1.558, 8.056, -7.17], [1.544, 2.691, -7.164], [-1.544, 2.689, -7.173], [-3.097, 5.375, -7.175], [4.66, 2.686, -7.155], [0.002, -0.002, -5.28], [-1.548, 2.691, -5.27], [-3.099, 5.377, -5.271], [3.105, -0.008, -5.266], [1.548, 2.691, -5.263], [-0.0, 5.376, -5.269], [6.219, -0.007, -5.268], [4.661, 2.688, -5.256], [3.106, 5.383, -5.272], [3.11, 7.172, -4.681], [6.216, 1.79, -4.686], [4.661, 4.483, -4.686], [-3.105, 7.17, -4.684], [0.001, 1.791, -4.683], [-1.55, 4.481, -4.68], [0.002, 7.17, -4.685], [3.104, 1.79, -4.687], [1.554, 4.484, -4.683], [3.106, 7.173, -2.781], [6.212, 1.793, -2.781], [4.659, 4.483, -2.781], [-3.106, 7.173, -2.781], [0.0, 1.793, -2.781], [-1.553, 4.483, -2.781], [0.0, 7.173, -2.781], [3.106, 1.793, -2.781], [1.553, 4.483, -2.781], [0.0, 0.0, -2.193], [-1.553, 2.69, -2.193], [-3.106, 5.38, -2.193], [3.106, 0.0, -2.193], [1.553, 2.69, -2.193], [0.0, 5.38, -2.193], [6.212, 0.0, -2.193], [4.659, 2.69, -2.193], [3.106, 5.38, -2.193], [0.0, 0.0, -0.294], [-1.553, 2.69, -0.294], [-3.106, 5.38, -0.294], [3.106, 0.0, -0.294], [1.553, 2.69, -0.294], [0.0, 5.38, -0.294], [6.212, 0.0, -0.294], [4.659, 2.69, -0.294], [3.106, 5.38, -0.294], [3.106, 7.173, 0.294], [6.212, 1.793, 0.294], [4.659, 4.483, 0.294], [-3.106, 7.173, 0.294], [0.0, 1.793, 0.294], [-1.553, 4.483, 0.294], [0.0, 7.173, 0.294], [3.106, 1.793, 0.294], [1.553, 4.483, 0.294], [3.106, 7.173, 2.193], [6.212, 1.793, 2.193], [4.659, 4.483, 2.193], [-3.106, 7.173, 2.193], [0.0, 1.793, 2.193], [-1.553, 4.483, 2.193], [0.0, 7.173, 2.193], [3.106, 1.793, 2.193], [1.553, 4.483, 2.193], [0.0, 0.0, 2.781], [-1.553, 2.69, 2.781], [-3.106, 5.38, 2.781], [3.106, 0.0, 2.781], [1.553, 2.69, 2.781], [0.0, 5.38, 2.781], [6.212, 0.0, 2.781], [4.659, 2.69, 2.781], [3.106, 5.38, 2.781], [-0.003, -0.001, 4.682], [-1.557, 2.689, 4.68], [-3.106, 5.381, 4.68], [3.104, -0.002, 4.68], [1.549, 2.693, 4.679], [-0.002, 5.38, 4.684], [6.209, -0.001, 4.682], [4.658, 2.69, 4.683], [3.104, 5.382, 4.682], [3.102, 7.175, 5.276], [6.211, 1.79, 5.27], [4.659, 4.487, 5.265], [-3.108, 7.173, 5.27], [-0.003, 1.793, 5.267], [-1.555, 4.482, 5.27], [-0.002, 7.172, 5.275], [3.1, 1.792, 5.261], [1.552, 4.486, 5.271], [3.094, 1.793, 7.154], [6.208, 1.788, 7.173], [-0.006, 7.172, 7.18], [-0.006, 1.794, 7.164], [3.099, 7.178, 7.181], [-3.109, 7.174, 7.17], [-1.558, 4.478, 7.172], [1.553, 4.489, 7.173], [4.662, 4.49, 7.162], [4.658, 8.074, 7.763], [1.543, 8.069, 7.778], [4.647, 2.692, 7.728], [3.099, 0.006, 7.761], [7.762, 2.685, 7.763], [1.545, 2.692, 7.751], [-0.008, 5.374, 7.766], [3.112, 5.382, 7.761], [-3.103, 5.384, 7.764], [4.662, 8.079, 9.663], [3.096, 0.018, 9.663], [4.631, 2.691, 9.609], [1.53, 8.07, 9.701], [7.761, 2.673, 9.67], [-0.017, 5.364, 9.668], [1.537, 2.699, 9.647], [3.131, 5.381, 9.667], [-3.097, 5.392, 9.671], [3.115, 7.179, 10.278], [0.002, 1.798, 10.275], [-0.037, 7.16, 10.279], [6.174, 1.822, 10.255], [-3.103, 7.183, 10.289], [3.094, 1.813, 10.257], [1.558, 4.49, 10.25], [4.687, 4.462, 10.26], [-1.575, 4.464, 10.315], [6.053, 3.3, 12.475], [-0.692, 6.701, 12.798], [5.479, 0.769, 12.997], [3.078, 7.496, 12.816], [-3.294, 7.314, 12.872], [0.32, 1.736, 12.903], [3.07, 2.086, 12.799], [1.768, 4.602, 12.76], [-0.916, 4.181, 13.056], [4.385, 5.117, 13.048], [0.083, 7.558, 15.654], [2.015, 3.12, 14.916], [6.598, 3.826, 15.016], [4.488, 7.769, 15.033], [4.622, 2.09, 15.104], [2.127, 6.04, 14.872], [-2.12, 6.411, 15.006], [-0.478, 2.424, 15.356], [4.384, 5.077, 15.799], [6.098, 4.941, 17.778], [8.464, 0.801, 17.577], [2.82, 1.926, 17.035], [0.926, 5.524, 17.449], [1.593, -0.386, 17.266], [-0.99, 3.756, 17.527], [3.284, 4.63, 18.143], [6.06, 0.162, 17.86], [2.047, 2.708, 19.494], [0.19, 6.794, 19.786], [5.208, 8.482, 19.832], [5.692, 4.159, 20.363], [2.975, 6.801, 19.668], [4.966, 2.33, 18.57], [-0.658, 2.71, 19.822], [-2.434, 6.553, 19.757]]}}], "notes_on_the_results": {"notes": ["in cells 1 and 2 the thin contact has sheared, changed its structure or lost its order, as most atoms in its middle have left its crystal's sites, and the interface energy includes what that gained"]}, "run_times": ["structure search with the learned potential PET-MAD, 3 runs (211 to 215 atoms): 1,161 to 1,279 s each on 16 vCPUs (AMD EPYC).", "r²SCAN relaxation in our DFT code, 3 runs (211 to 215 atoms): 532 to 617 s each on 16 vCPUs (AMD EPYC, Intel Xeon).", "r²SCAN single point in our DFT code (215 atoms): 810 s on 16 vCPUs (AMD EPYC).", "r²SCAN single point in our DFT code, 2 runs (211 to 214 atoms): 192 to 200 s each on 16 vCPUs (AMD EPYC)."]}